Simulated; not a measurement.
{"formula": "CsTlAg2F6", "space_group": "R3", "property": "spin–orbit splittings at the band edges", "method": {"name": "r²SCAN with spin–orbit coupling", "program": "dft", "known_error": "In our tests on 11 semiconductors with no atom heavier than tellurium, r²SCAN's split-off energies were typically 5% under the measured ones (in Carrier and Wei, arXiv:cond-mat/0403409), while its gaps are usually too narrow, and its spin splittings have had only one test against measurement (Sakano et al., arXiv:1205.3005)."}, "notes": ["The bands, and so the gap, were made self-consistent with spin–orbit coupling, with no atom moved.", "Coordinates of k are in the reciprocal axes of the conventional cell.", "The remaining notes are on the crystal's structure and ground state.", "r²SCAN puts Cu's and Ag's filled d levels too high, so such a compound's gap is typically 1 to 2 eV too narrow, and can close."], "structure": {"cell": {"a": 6.202, "c": 16.76}, "sites": [["Cs", "3a", 0, 0, 0], ["Tl", "3a", 0, 0, 0.4668], ["Ag", "3a", 0, 0, 0.2646], ["Ag", "3a", 0, 0, 0.7895], ["F", "9b", 0.0336, 0.3563, 0.1974], ["F", "9b", 0.0339, 0.5634, 0.0457]], "relaxed_in": "r²SCAN", "starting_structure": "a calculated one from the Alexandria database"}, "values": {"r²SCAN_gap_without_the_coupling_eV": 1.1, "r²SCAN_gap_with_the_coupling_eV": 1.04, "valence_top_at": "near k = (0, 0, 0.5)", "conduction_bottom_at": "Γ", "valence_spin_splitting_meV": 49, "conduction_spin_splitting_meV": 0, "conduction_spin_splitting_coefficient_α_eV_Å": "under 0.05"}, "ground_state": {"method": "r²SCAN", "program": "dft", "energy_above_hull_meV_per_atom": 60, "magnetic_order": "none"}, "notes_on_the_results": {"notes": ["Without the coupling, neither edge is a threefold level that lies clear of the other bands, so no split-off energy is given.", "Spins at the valence edge: the next level's spin isn't opposed to the edge's. The edge and the nearest level with an opposed spin lie 49 meV apart. The edge lies 0.187 Å⁻¹ from Γ, where time reversal makes them meet, and 18 meV higher than the band there. At Γ another level lies only 3.5 meV away, so no one linear coefficient describes it. In the directions that were tried, a step of 0.004 Å⁻¹ parts the two levels nearest the gap as an α of up to 0.23 eV Å would, which doesn't count.", "Spins at the conduction edge: the band's two branches lie within 1 meV of each other. Near Γ they have no splitting that is linear in k, or one with a coefficient under 0.05 eV Å. The fit gives about 0.014, which is too small to be resolved here."]}, "run_times": {"this_property": ["r²SCAN+SOC single point with band energies (10 atoms, 4×4×4 k-mesh, with a search for the band edges over many further k-points): 19 s on 16 vCPUs (Intel Xeon)."]}}